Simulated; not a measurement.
{"formula": "Bi4Si3O12", "space_group": "I-43d", "property": "refractive index and optical absorption", "method": {"name": "r²SCAN by independent particles, moved to HSE06's gap, without excitons, local fields, phonons or spin–orbit coupling", "program": "dft", "known_error": "In our tests on 54 crystals with direct gaps over 1.2 eV, it missed the refractive index measured below the gap by 3% on average, while Abbe numbers were about a quarter too high, and absorption near the edge was often only half the measured."}, "notes": ["If p, d or f levels of Bi form a band edge, spin–orbit coupling mixes them, which can brighten a weak or forbidden transition, though not one that parity forbids.", "The onsets share the error of HSE06's gap. In our tests on 56 compounds of Tl, Pb or Bi, HSE06 without spin–orbit coupling missed the measured gap by 0.5 eV on average, and was usually too wide.", "Coordinates of k are in the reciprocal axes of the conventional cell.", "The remaining notes are on the crystal's structure and ground state.", "With spin–orbit coupling a gap in r²SCAN is usually too narrow, so it needn't be nearer the real one than the gap without."], "caution": "Some of these results are doubtful; see the notes after them.", "structure": {"cell": {"a": 10.311}, "sites": [["Bi", "16c", 0.0839, 0.0839, 0.0839], ["Si", "12a", 0.375, 0, 0.25], ["O", "48e", 0.038, 0.1179, 0.6903]], "relaxed_in": "r²SCAN", "starting_structure": "a measured one from the Crystallography Open Database"}, "values": {"refractive_index_at_long_wavelengths": 1.96, "electronic_permittivity": 3.84, "refractive_index_at_589_nm": 2.0, "abbe_number": 33, "onset_of_direct_absorption_at_1_per_μm_eV": 5.4, "onset_above_band_gap_eV": 0.07, "onset_of_direct_absorption_at_10_per_μm_eV": 5.57, "direct_absorption_at_589_nm_per_μm": 0, "efficiency_of_an_ideal_solar_cell_0.5_μm_thick_by_direct_absorption_percent": 0.0}, "measured": ["The measured optical gap is 4.35 eV, at an unstated temperature, from the absorption edge in transmission, on a single crystal, taken here to be of the form with space group I-43d (Xiao et al., Acta Physica Polonica A, 2015).", "The measured refractive index is 2.05, for visible light (assessed by Fleischer et al., U.S. Geological Survey Bulletin 1627, 1984).", "A measured optical gap includes the effect of vibrations, which usually narrow it, by as much as 1 eV in the widest gaps. The exciton's binding lowers it too, and only some calculations include that. It can lie above a calculated one where the gap is indirect or forbidden, or where it is read from a Tauc plot, which depends on the kind of transition that is assumed.", "An index that is measured with visible or near-infrared light lies above its long-wavelength limit, and the more so the nearer the light is to the gap.", "Measured: refractive index 2.06 (single crystal)."], "ground_state": {"method": "r²SCAN", "program": "dft", "energy_above_hull_meV_per_atom": 0, "magnetic_order": "none"}, "notes_on_the_results": {"notes": ["Every transition is moved up by 0.76 eV, which makes the least direct gap 5.40 eV, as in HSE06. The band gap in HSE06 is 5.33 eV, and without phonons nothing is absorbed between the two.", "The transition across r²SCAN's least direct gap, at a point near k = (0.81, 0, 0), is weak: its Kane energy 2|p|²/m is 0.43 eV, as a mean over polarisations. Several states lie at each end, and the Kane energy is summed over those at one end. The first transition at that point whose mean Kane energy is 1 eV or more lies 0.68 eV higher.", "Up to 12 eV, the mean ε₂, smoothed, has a peak of 8.3 at 7.6 eV.", "Spin–orbit coupling, which is left out, narrows the least direct gap by 0.61 eV, and may move the onsets by as much.", "The remaining notes are on the crystal's structure and ground state.", "The ground state's band edges weren't searched for again with spin–orbit coupling, so its gap with that may be too wide.", "Without spin–orbit coupling, a wide gap in r²SCAN of an oxide of Bi is typically within about 10% of the measured edge of absorption."]}, "run_times": {"this_property": ["HSE06 single point with band energies (38 atoms, 3×3×3 k-mesh, bands at 3 k-points): 2.5 min on 16 vCPUs (AMD EPYC).", "r²SCAN single point with independent-particle optics, 2 runs (38 atoms, 32 k-points): 42 s (1 k-point for the optics, 73 empty bands) and 8.9 min (116 empty bands) on 4 vCPUs (AMD EPYC).", "Together these used 78 vCPU-minutes."]}}